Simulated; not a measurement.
{"material": "amorphous SiO₂/largely crystalline HfO₂ with an oxide layer of 50% Ce and 50% Sn", "family": "dipole layers between amorphous silica and largely crystalline hafnia", "design": {"dopant": "Sn", "codopant": "Ce", "share": 50}, "added_cations_1e14_per_cm2": {"Ce": 3.63, "Sn": 3.63}, "method": "Learned potentials made this structure. NEP89 quenched the two films, and PET-MAD relaxed them, and then, with every mass set to 25 u, melted the middle of the stack at 5000 K, held it at 3200 K for 4.5 ps, cooled it to 1400 K in 9 ps and then to 100 K, and relaxed it. r²SCAN at 500 eV (PAW, Γ point, dipole correction) then relaxed it for up to 12 steps, towards 0.12 eV/Å. Atoms tagged 0 stayed where the potentials put them, and those tagged 2 moved as one body. The undoped stacks' and crystalline oxides' values were calculated beforehand in the DFT code, with the same PAW files. A threshold shift is the vacuum step of a blank, which is the same stack with a layer of HfO₂, less this stack's.", "check_against_measurements": "This method missed its check: for six elements, differences between mean shifts were 0.32 V off, where 0.25 was allowed and predicting no change gives 0.44. That supports a large change's direction, and not its size. The other quantities are unchecked. No measured shift was compared for Ce. No measured shift was compared for Sn.", "limits": "There is no silicon channel, gate metal or fixed charge, and the layer was put at the interface by hand. The potentials have no explicit long-range electrostatics. PET-MAD's energies favour large dipoles more than r²SCAN's do, so it probably exaggerates differences between layers. The slab's free faces can set its gap. The melt's height is fixed by an assumed volume for each oxide, which the added thickness mostly repeats.", "note": "This is one small glass. Its step scatters from glass to glass by 0.6 to 1.2 V, depending on the layer, so only the mean of many is a prediction. A state's shares are as the DFT code divides it among the atoms, and another division would give other shares.", "zero_of_the_shifts": "The blank only adds HfO₂ to HfO₂, which should shift nothing, yet its vacuum step lies 0.26 ± 0.05 V from that of the stack with no layer, for an unknown cause. So the zero of these shifts is unsure by about that much, and those from the blank were mostly more negative than the measured ones.", "threshold_shift_of_all_cells_V": {"mean": -0.331, "standard_error": 0.055, "cells": 119, "mean_from_the_stack_with_no_layer": -0.073}, "r2SCAN": {"vacuum_step_hafnia_less_silica_eV": -0.89, "slab_gap_eV": 1.559, "highest_filled_state_shares": {"O": 0.95, "Si": 0.0, "Hf": 0.04, "Ce": 0.01, "Sn": 0.01}, "lowest_empty_state_shares": {"O": 0.04, "Si": 0.0, "Hf": 0.0, "Ce": 0.96, "Sn": 0.0}, "threshold_shift_V": -0.462, "largest_force_left_eV_per_angstrom": 0.171, "dopants": {"Ce": {"effective_coordination_number": 5.04, "oxygen_bond_angstrom": 2.23, "share_of_its_oxygens_on_Si": 0.17, "share_of_its_oxygens_on_Hf": 0.67}, "Sn": {"effective_coordination_number": 5.32, "oxygen_bond_angstrom": 2.049, "share_of_its_oxygens_on_Si": 0.2, "share_of_its_oxygens_on_Hf": 0.7}}, "Si_O_Si_bridges": 44, "oxygens_on_one_Si": 8, "O_O_bonds": 0}, "structure_from_the_learned_potentials": {"cell_angstrom": [10.5, 10.5, 29.0], "elements": "O O O O Si O O Si O Si O Si O O O O O Si Si O O Si Si Si O Si O O O Si O O O Si Si O O O Si O Si O O Si O Si O O Si O O O O O Si O O O O O O Si O Si Si O O O Si O O Si O O Hf O O O O O Hf O Hf Hf O O O Hf Hf O Hf Hf O O Hf Hf O O O O O O O O O Hf O O Hf Hf O O O O O O O Hf O O O Hf Hf Hf O Hf Hf O O O Hf O O O Hf O O O Hf O Hf O Hf O O O O Ce O O O O O O O Sn Sn O Sn Sn O O Ce Ce Ce O O O", "tags": "111010101100111010101010011111110101000001110000000000011001110011110001112212122212112122222111111122121221212212112121112111222212211221112122111111111111111111111111", "positions_angstrom": [[2.383, 0.166, 14.978], [7.846, 8.294, 9.604], [9.663, 1.842, 11.922], [5.884, 2.443, 5.413], [0.702, 1.393, 11.581], [0.564, 1.267, 5.328], [7.023, 2.019, 12.199], [8.22, 1.629, 8.213], [8.768, 5.934, 9.216], [1.31, 6.089, 10.884], [4.979, 0.571, 7.178], [3.121, 4.092, 7.596], [7.92, 6.59, 11.604], [0.501, 8.936, 9.744], [7.377, 9.985, 15.086], [8.508, 2.124, 5.173], [9.412, 8.68, 11.788], [9.2, 8.319, 5.79], [1.616, 8.172, 8.874], [8.0, 7.351, 5.184], [5.451, 0.095, 10.021], [5.835, 0.018, 8.431], [7.998, 8.165, 11.22], [1.862, 1.843, 8.69], [3.276, 1.653, 5.544], [4.474, 8.12, 8.775], [8.269, 1.898, 9.773], [3.49, 4.824, 8.999], [10.347, 5.514, 11.248], [1.381, 9.464, 15.379], [8.217, 4.051, 11.148], [1.315, 7.5, 11.834], [7.012, 6.582, 7.461], [8.794, 5.491, 10.784], [3.934, 6.487, 6.083], [3.061, 8.835, 9.163], [9.583, 1.3, 7.41], [5.411, 6.386, 5.388], [4.66, 1.943, 6.363], [0.157, 7.94, 5.141], [6.974, 6.236, 5.86], [0.982, 10.304, 11.878], [3.042, 2.412, 9.776], [8.302, 2.436, 11.296], [1.915, 0.639, 7.598], [9.534, 1.0, 5.806], [1.792, 3.168, 7.728], [2.84, 7.321, 5.223], [8.152, 7.243, 8.421], [7.395, 0.229, 8.025], [2.162, 9.77, 5.338], [4.149, 7.168, 7.524], [7.429, 4.682, 5.542], [3.195, 5.057, 6.308], [1.643, 8.293, 5.72], [6.841, 9.087, 11.841], [1.521, 6.618, 9.374], [9.048, 9.944, 5.539], [7.467, 2.858, 7.455], [4.391, 1.839, 13.894], [4.713, 3.83, 11.264], [5.367, 9.34, 11.141], [4.41, 3.12, 7.452], [1.981, 0.748, 5.953], [3.391, 3.925, 10.364], [0.787, 1.557, 9.908], [5.642, 8.957, 8.087], [1.624, 2.139, 12.671], [7.337, 3.072, 5.847], [9.196, 7.953, 7.393], [1.437, 8.235, 7.317], [0.454, 8.892, 11.372], [8.7, 8.922, 17.916], [0.322, 3.306, 20.185], [2.203, 0.538, 23.431], [0.451, 6.936, 23.855], [2.027, 7.97, 15.718], [2.207, 9.784, 21.847], [3.942, 8.777, 20.312], [5.704, 9.792, 21.844], [9.202, 0.539, 23.429], [5.704, 7.265, 22.044], [0.514, 2.196, 18.384], [5.703, 0.542, 23.428], [2.24, 3.671, 18.374], [6.044, 4.31, 14.308], [5.703, 2.015, 22.038], [2.366, 2.286, 14.557], [7.455, 8.378, 22.327], [7.454, 4.496, 23.8], [5.703, 5.791, 23.432], [0.455, 3.124, 22.329], [3.955, 4.495, 23.804], [9.635, 3.798, 18.002], [9.143, 10.135, 19.641], [7.38, 7.37, 18.464], [2.279, 1.092, 18.208], [3.956, 3.448, 20.242], [0.327, 9.806, 16.636], [0.193, 9.02, 14.295], [0.454, 4.494, 23.801], [9.204, 7.26, 22.035], [3.898, 3.018, 16.365], [7.457, 6.938, 23.854], [7.435, 8.604, 20.158], [7.454, 3.128, 22.327], [2.204, 7.257, 22.041], [6.787, 5.88, 17.042], [3.952, 8.376, 22.331], [9.351, 4.813, 19.736], [7.454, 9.746, 23.802], [0.452, 9.744, 23.798], [5.516, 3.589, 18.254], [2.204, 2.007, 22.04], [5.559, 8.347, 18.183], [4.116, 5.757, 16.357], [3.952, 6.937, 23.859], [5.715, 4.781, 19.855], [9.205, 2.01, 22.04], [0.378, 8.656, 20.016], [4.22, 6.014, 19.68], [2.298, 10.092, 19.722], [3.953, 3.128, 22.329], [3.851, 7.65, 17.176], [9.171, 6.305, 18.214], [5.584, 4.333, 16.244], [2.203, 5.788, 23.433], [5.703, 4.543, 21.846], [3.953, 1.687, 23.855], [3.955, 9.746, 23.804], [2.452, 5.059, 19.808], [7.452, 1.689, 23.853], [9.201, 9.788, 21.844], [9.615, 5.116, 14.204], [5.588, 9.903, 19.688], [9.204, 4.537, 21.843], [0.454, 1.685, 23.859], [0.587, 5.918, 19.87], [2.314, 4.575, 16.493], [0.573, 5.644, 16.315], [9.203, 5.79, 23.427], [7.556, 3.377, 20.018], [0.454, 8.374, 22.326], [2.206, 4.536, 21.848], [9.225, 7.279, 15.653], [4.49, 9.694, 12.423], [0.435, 0.636, 19.802], [5.244, 10.154, 14.438], [2.493, 8.831, 18.148], [2.311, 4.865, 11.216], [7.373, 5.935, 19.887], [4.623, 8.696, 15.614], [5.029, 7.93, 10.322], [5.632, 0.949, 17.981], [2.337, 4.342, 14.494], [7.325, 2.095, 18.365], [9.036, 9.252, 15.806], [2.352, 6.25, 17.993], [3.959, 2.178, 18.416], [5.522, 3.109, 12.884], [4.032, 0.731, 19.939], [7.382, 3.188, 16.599], [0.571, 7.494, 18.119], [8.856, 4.946, 16.272], [0.476, 6.558, 14.298], [7.35, 0.602, 19.862], [9.147, 1.208, 18.148], [1.176, 2.693, 16.205]]}, "structure_after_r2SCAN": {"cell_angstrom": [10.5, 10.5, 29.0], "elements": "O O O O Si O O Si O Si O Si O O O O O Si Si O O Si Si Si O Si O O O Si O O O Si Si O O O Si O Si O O Si O Si O O Si O O O O O Si O O O O O O Si O Si Si O O O Si O O Si O O Hf O O O O O Hf O Hf Hf O O O Hf Hf O Hf Hf O O Hf Hf O O O O O O O O O Hf O O Hf Hf O O O O O O O Hf O O O Hf Hf Hf O Hf Hf O O O Hf O O O Hf O O O Hf O Hf O Hf O O O O Ce O O O O O O O Sn Sn O Sn Sn O O Ce Ce Ce O O O", "tags": "111010101100111010101010011111110101000001110000000000011001110011110001112212122212112122222111111122121221212212112121112111222212211221112122111111111111111111111111", "positions_angstrom": [[2.174, 0.262, 14.799], [7.845, 8.324, 9.571], [9.64, 1.832, 11.904], [5.884, 2.443, 5.413], [0.653, 1.401, 11.47], [0.564, 1.267, 5.328], [7.015, 2.025, 12.161], [8.22, 1.629, 8.213], [8.78, 5.954, 9.231], [1.299, 6.12, 10.893], [4.979, 0.571, 7.178], [3.121, 4.092, 7.596], [7.855, 6.618, 11.576], [0.462, 8.963, 9.646], [6.915, 10.278, 15.092], [8.508, 2.124, 5.173], [9.437, 8.594, 11.748], [9.2, 8.319, 5.79], [1.613, 8.155, 8.86], [8.0, 7.351, 5.184], [5.433, 0.101, 10.016], [5.835, 0.018, 8.431], [7.961, 8.187, 11.176], [1.862, 1.843, 8.69], [3.276, 1.653, 5.544], [4.479, 8.113, 8.783], [8.267, 1.911, 9.763], [3.467, 4.835, 8.988], [10.312, 5.636, 11.32], [0.944, 9.771, 15.128], [8.244, 4.063, 11.135], [1.335, 7.581, 11.763], [7.012, 6.582, 7.461], [8.773, 5.518, 10.798], [3.934, 6.487, 6.083], [3.052, 8.8, 9.19], [9.583, 1.3, 7.41], [5.411, 6.386, 5.388], [4.66, 1.943, 6.363], [0.157, 7.94, 5.141], [6.974, 6.236, 5.86], [0.957, 10.32, 11.793], [3.011, 2.407, 9.778], [8.294, 2.448, 11.278], [1.915, 0.639, 7.598], [9.534, 1.0, 5.806], [1.792, 3.168, 7.728], [2.84, 7.321, 5.223], [8.152, 7.243, 8.421], [7.395, 0.229, 8.025], [2.162, 9.77, 5.338], [4.149, 7.168, 7.524], [7.429, 4.682, 5.542], [3.195, 5.057, 6.308], [1.643, 8.293, 5.72], [6.857, 9.142, 11.806], [1.464, 6.612, 9.366], [9.048, 9.944, 5.539], [7.467, 2.858, 7.455], [4.287, 1.825, 13.713], [4.706, 3.852, 11.178], [5.358, 9.357, 11.15], [4.41, 3.12, 7.452], [1.981, 0.748, 5.953], [3.348, 3.932, 10.345], [0.713, 1.56, 9.819], [5.633, 8.959, 8.079], [1.65, 2.204, 12.41], [7.337, 3.072, 5.847], [9.196, 7.953, 7.393], [1.437, 8.235, 7.317], [0.454, 8.922, 11.253], [8.459, 9.043, 17.622], [0.11, 3.468, 19.732], [1.937, 0.679, 22.978], [0.184, 7.077, 23.402], [1.285, 8.164, 15.128], [1.94, 9.925, 21.394], [3.665, 8.849, 19.804], [5.438, 9.933, 21.39], [8.936, 0.68, 22.976], [5.437, 7.406, 21.591], [0.232, 2.292, 17.913], [5.437, 0.682, 22.975], [1.933, 3.778, 17.92], [5.831, 4.445, 14.064], [5.437, 2.156, 21.585], [2.274, 2.361, 14.321], [7.188, 8.519, 21.874], [7.188, 4.637, 23.347], [5.437, 5.932, 22.979], [0.189, 3.265, 21.876], [3.688, 4.636, 23.351], [9.378, 3.892, 17.569], [8.883, 10.285, 19.269], [7.148, 7.482, 18.15], [2.003, 1.179, 17.784], [3.676, 3.626, 19.789], [0.077, 10.022, 16.528], [-0.4, 9.807, 14.132], [0.187, 4.635, 23.347], [8.938, 7.401, 21.581], [3.618, 3.033, 16.044], [7.19, 7.079, 23.401], [7.198, 8.767, 19.777], [7.188, 3.269, 21.873], [1.937, 7.398, 21.588], [6.344, 5.888, 16.946], [3.686, 8.517, 21.878], [9.098, 4.936, 19.31], [7.188, 9.887, 23.349], [0.186, 9.884, 23.345], [5.278, 3.564, 17.888], [1.937, 2.148, 21.586], [5.415, 8.501, 17.861], [3.743, 5.807, 16.067], [3.685, 7.078, 23.406], [5.518, 4.9, 19.379], [8.938, 2.151, 21.586], [0.123, 8.814, 19.573], [3.988, 6.127, 18.966], [1.985, 10.176, 19.26], [3.687, 3.268, 21.876], [3.677, 7.538, 17.263], [8.866, 6.386, 17.764], [5.194, 4.432, 15.94], [1.937, 5.928, 22.98], [5.437, 4.684, 21.392], [3.687, 1.828, 23.402], [3.689, 9.886, 23.351], [2.108, 5.148, 19.347], [7.186, 1.83, 23.4], [8.935, 9.928, 21.391], [8.984, 5.394, 13.887], [5.334, 10.054, 19.272], [8.938, 4.678, 21.39], [0.187, 1.826, 23.405], [0.282, 6.072, 19.461], [1.876, 4.74, 16.038], [0.175, 5.814, 15.776], [8.937, 5.931, 22.973], [7.296, 3.521, 19.541], [0.188, 8.514, 21.873], [1.94, 4.677, 21.395], [8.748, 7.71, 15.314], [4.445, 9.674, 12.407], [0.142, 0.806, 19.38], [4.786, 10.139, 14.54], [2.204, 8.862, 17.703], [2.267, 4.873, 11.184], [7.142, 6.088, 19.601], [4.158, 8.551, 15.536], [5.054, 7.937, 10.319], [5.324, 0.982, 17.558], [2.28, 4.344, 14.154], [7.016, 2.178, 17.915], [8.684, 9.732, 15.662], [1.93, 6.333, 17.584], [3.662, 2.265, 18.044], [5.477, 3.063, 12.769], [3.729, 0.838, 19.549], [7.084, 3.257, 16.173], [0.223, 7.662, 17.633], [8.481, 4.992, 15.881], [-0.271, 7.06, 13.928], [7.083, 0.771, 19.443], [8.832, 1.274, 17.615], [0.869, 2.812, 15.808]]}, "run_times": ["melt and quench of 2 cells with the learned potential PET-MAD, 64 runs (168 atoms): 2,200 to 5,643 s each on 4 vCPUs (AMD EPYC, Intel Xeon).", "r²SCAN relaxation, 127 runs (168 atoms): 482 to 7,716 s each on 16 vCPUs (AMD EPYC, Intel Xeon).", "HSE06 single point, 4 runs (168 atoms): 494 to 1,278 s each on 16 vCPUs (AMD EPYC, Intel Xeon)."]}